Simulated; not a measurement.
{"formula": "BaZn6Si2", "space_group": "P4/mmm", "property": "relaxed structure and formation energy", "method": {"name": "r²SCAN", "program": "dft", "known_error": "On alloys and other crystals with few anions or none in our tests, it missed measured formation enthalpies by 0.05 eV per atom and volumes by 1.5% on average. Its competing phases and elements may have used any of our builds. Put on one zero, their energies agreed within 0.13 meV per atom in nine of ten, but about one magnetic run in fifty ended in another state."}, "notes": ["A learned potential took the relaxation's first steps, and DFT finished it. No distortion of lower symmetry was looked for, except any that an order of spins or orbitals brings, so the crystal may be unstable against one.", "The hull is built from a list of measured and predicted phases of these elements, in the same method. Most of those were relaxed by a learned potential and then loosely by DFT, which in a few left the potential's cell as it was.", "The states at the Fermi level are averaged over about 0.1 eV.", "A label such as Zn1 counts that element's sites, in the structure's order.", "The formation energy is relative to bcc Ba, hcp Zn and diamond Si.", "Our list of phases has no other structure of this formula, so none was compared."], "values": {"formation_energy_eV_per_atom": -0.125, "energy_above_hull_meV_per_atom": 122, "cohesive_energy_eV_per_atom": 2.37, "band_gap_eV": 0.0, "states_at_fermi_level_per_eV_per_atom": 0.18, "unenhanced_sommerfeld_coefficient_mJ_per_K2_per_mol_of_atoms": 0.43, "density_g_per_cm3": 6.01, "volume_Å3_per_atom": 17.99, "magnetic_order": "none", "dimensions_of_bonding": 3, "is_polar": false, "nearest_neighbours_Å": {"Zn–Si": 2.49, "Zn–Zn": 2.7, "Ba–Si": 3.34}, "neighbours": {"Ba": "8 Si at 3.34 Å and 8 Zn at 3.61 Å", "Zn1": "12 Zn (8 at 2.70 and 4 at 2.94 Å) [cuboctahedron]", "Zn2": "12 Zn (8 at 2.70 and 4 at 2.94 Å)", "Zn3": "2 Si at 2.49 Å, 8 Zn (4 at 2.70 and 4 at 2.94 Å) and 2 Ba at 3.61 Å [1 more Zn at 3.45 Å]", "Si": "4 Zn at 2.49 Å, 1 Si at 3.18 Å and 4 Ba at 3.34 Å [1 more Zn at 3.09 Å]"}, "lowest_mixture_of_other_formulas": [{"formula": "BaZn13", "space_group": "Fm-3c", "share_of_atoms": 0.566, "formation_energy_eV_per_atom": -0.216, "structure_is_from": "the Materials Project"}, {"formula": "BaZn2Si2", "space_group": "I4/mmm", "share_of_atoms": 0.353, "formation_energy_eV_per_atom": -0.352, "structure_is_from": "the Materials Project"}, {"formula": "Si", "share_of_atoms": 0.081}], "energy_above_that_mixture_meV_per_atom": 122}, "structure": {"cell": {"a": 4.159, "c": 9.358}, "sites": [["Ba", "1a", 0, 0, 0], ["Zn", "1b", 0, 0, 0.5], ["Zn", "1d", 0.5, 0.5, 0.5], ["Zn", "4i", 0, 0.5, 0.3157], ["Si", "2h", 0.5, 0.5, 0.1696]], "relaxed_in": "r²SCAN", "before_relaxation": {"source": "a calculated one from the Alexandria database", "space_group": "P4/mmm", "cell": {"a": 4.336, "c": 8.805}, "sites": [["Ba", "1a", 0, 0, 0], ["Zn", "1b", 0, 0, 0.5], ["Zn", "1d", 0.5, 0.5, 0.5], ["Zn", "4i", 0, 0.5, 0.3108], ["Si", "2h", 0.5, 0.5, 0.1543]]}}, "notes_on_the_results": {"notes": ["No lower state came from starting with parallel spins."]}, "run_times": {"relaxation_and_ground_state": ["The learned potential PET-MAD, first guess at the structure, which DFT may not use (9 atoms): 13 s on 4 vCPUs (Intel Xeon).", "r²SCAN single point, 5 runs (9 atoms): from 4 s (64 k-points, spin-polarised) to 7 s (576 k-points) on 4 vCPUs (AMD EPYC), summing to 27 s.", "r²SCAN relaxation, 2 runs (9 atoms): 6 s (256 k-points, 3 steps) and 9 s (216 k-points, 8 steps) on 4 vCPUs (AMD EPYC).", "r²SCAN relaxation (9 atoms, 576 k-points, 5 steps): 14 s on 16 vCPUs (Intel Xeon).", "r²SCAN single point with band energies (9 atoms, 294 k-points, bands at 144 k-points): 7 s on 16 vCPUs (Intel Xeon).", "Together these used 9.3 vCPU-minutes."]}}